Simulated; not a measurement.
{"step": "HCOOH* → HCOO* + H*", "covered_by": "(EtCp)*, 3 in the cell, or 1.9 a nm²", "abbreviations": {"EtCp": "ethylcyclopentadienyl, C7H9"}, "face": "Rh(111)", "about": "Part of a network of reactions for the thermal atomic layer deposition of Rh on itself. The slab was cut from the crystal at rev-vdW-DF2's lattice (a = 3.811 Å), and is 6.6 Å thick, with its lowest 50% of atoms held. In rev-vdW-DF2's tests of this slab with Cl, CO and an adatom, a finer k-mesh than the energies' moved an energy of adsorption by up to 0.01 eV (0.6%), a wider cell (where the site was the same) by 0.04 eV (2.1%), and more held layers by 0.06 eV (3.0%), where the percentages are of those energies' mean size. The clean slab has no moment in rev-vdW-DF2, but r²SCAN+rVV10 has a magnetic state that is 3 meV an atom lower, which isn't used.", "method": "Plane-wave PAW DFT in our DFT code. rev-vdW-DF2 made the structures and vibrations, from starts that learned potentials proposed, and r²SCAN+rVV10, optB88-vdW and RPBE are single points on those structures. optB88-vdW is close kin to rev-vdW-DF2, so their agreement shows little. RPBE has no dispersion, so it binds large fragments too weakly, to the slab and to each other. A star marks what is adsorbed. Energies are electronic, with no zero-point energy unless they say so. PET-MAD ran with D3 dispersion. The slab is Rh100, with its lowest 50 atoms held, in a cell of 1.57 nm² by 25 Å, with a dipole correction. Its k-mesh is 2×2 shifted for structures and 3×3 for energies, which are extrapolated from a Gaussian smearing of 0.2 eV. Each energy had a search for lower electronic states. rev-vdW-DF2's also tested for a magnet, and the other methods have spin only where it found one. In a bond or a structure the slab's atoms are marked (s) and the layer's (l), and z is from the slab's highest atom under the layer alone. Atoms count as bonded within 1.22 times the sum of their covalent radii plus 0.1 Å, and hollows of different stacking aren't told apart. Wavenumbers are with the slab held still, so by the reduced mass the stretch of a bond to one of its atoms is too low, by up to about half where that atom is much the lighter. The layer is held still too, so the stretch of a heavy atom's bond to one of its light atoms can be several times too low. The layer's copies are spectators, and whatever the equation names is added to them. Every structure has that same count, which stay whole on the slab but are arranged anew, and its energy is taken against the layer alone, as its own search arranged it, which needn't be the lowest way. What is added can squeeze the spectators into the rest of a small cell, which can cost more than on a wide face at this coverage. Only a metal atom that is added, bare or in a complex, may bond to spectators, and not if one of its ligands is their like. Any other bond to one counts as another species, and so as another step. Whether such a layer would form, or last at a process's temperature, isn't tested here. Each reactant and product is at its lowest found, in a cell of its own with the whole layer.", "the_layer_alone_in_rev-vdW-DF2": {"copies_by_their_bonds": {"C to 1 Rh (×5)": 3}}, "search": "The learned potential PET-MAD began 18 scans and 40 guesses with the bonds half made, tried tops in 64 further arrangements of the spectators, and refined the lowest. DFT tried 3 of its lowest paths, and a lower one may exist. Moves between sites, of the spectators too, are taken to be faster than the step.", "known_errors": ["Against 15 barriers of small molecules on Ru, Rh, Ir and NiAl, derived from measurements (three are those of functionals that match molecular beams, one of them RPBE), the mean absolute error was 0.41 eV (46% of the mean size) in rev-vdW-DF2, 0.50 (55%) in r²SCAN+rVV10, 0.35 (39%) in optB88-vdW and 0.16 (18%) in RPBE. On average rev-vdW-DF2 put the 7 from the gas 0.56 eV (77%) too low, the 5 splittings on the surface 0.29 eV (31%) too low and the 3 recombinations 0.28 eV (22%) too high. In rev-vdW-DF2, 29 differences between them of over 0.2 eV (0.87 on average) were 58% off, and 86% had the right sign. So rev-vdW-DF2 missed our pass mark (0.2 eV and 25%, with differences under 50% off and 85% right in sign). RPBE met it. Trends between faces are barely tested. No measured case had a halogen, a precursor or a large ligand, or was on Mo or a silicide.", "That check is of clean faces. Among spectators only two values were checked, water's binding among O on Ru and CO's barrier to burning among O on Rh (with 0.44 of a layer, against the measured 0.5), and the mean absolute error was 0.18 eV (20% of the mean size) in rev-vdW-DF2, 0.33 (37%) in r²SCAN+rVV10, 0.18 (21%) in optB88-vdW and 0.27 (30%) in RPBE. These are too few for a pass.", "A lower arrangement may exist. A fragment that is no step's reactant has seldom had such a start.", "Of 161 random states and tops on covered faces, a search twice as long from another seed found one lower by over 0.1 eV for 29 (18%), by 1.12 eV at most, and only a higher one for 25. It found one for 1 of the 2 that had none.", "In 14 random cases with no spin in the narrower cells, VASP's r²SCAN+rVV10 gave the saddles' heights over their two ends within 0.008 eV of this program's on average (1.0% of their mean size), and 0.04 eV at worst."], "outcome": "The top is a saddle that was converged on DFT's forces, with a negative curvature along its mode. DFT relaxations from its two sides gave the structures before and after it. Those could stop at 0.05 eV/Å, so either may be a shelf and no true minimum.", "top_above_the_reactants_eV": {"covered": {"rev-vdW-DF2": 0.13, "r²SCAN+rVV10": 0.14, "optB88-vdW": 0.15, "RPBE": 0.21, "range": "0.08 eV, 51% of their mean size (0.02 eV without RPBE)"}, "clean": {"rev-vdW-DF2": 0.4, "r²SCAN+rVV10": 0.4, "optB88-vdW": 0.41, "RPBE": 0.46}}, "top_above_the_free_molecule_eV": {"covered": {"rev-vdW-DF2": -0.5, "r²SCAN+rVV10": -0.69, "optB88-vdW": -0.57, "RPBE": 0.48, "range": "1.17 eV, 209% of their mean size (0.19 eV without RPBE)", "signs": "differ, but only by RPBE's"}, "clean": {"rev-vdW-DF2": -0.34, "r²SCAN+rVV10": -0.53, "optB88-vdW": -0.36, "RPBE": 0.38}}, "top_above_the_products_eV": {"covered": {"rev-vdW-DF2": 0.88, "r²SCAN+rVV10": 1.02, "optB88-vdW": 0.87, "RPBE": 0.96, "range": "0.15 eV, 16% of their mean size (0.15 eV without RPBE)"}, "clean": {"rev-vdW-DF2": 1.02, "r²SCAN+rVV10": 1.19, "optB88-vdW": 1.02, "RPBE": 0.88}}, "reaction_energy_eV": {"covered": {"rev-vdW-DF2": -0.74, "r²SCAN+rVV10": -0.88, "optB88-vdW": -0.73, "RPBE": -0.75, "range": "0.15 eV, 19% of their mean size (0.15 eV without RPBE)", "signs": "agree"}, "clean": {"rev-vdW-DF2": -0.62, "r²SCAN+rVV10": -0.79, "optB88-vdW": -0.61, "RPBE": -0.42}}, "rise_of_the_top_from_the_clean_face_eV": {"rev-vdW-DF2": -0.17, "r²SCAN+rVV10": -0.16, "optB88-vdW": -0.2, "RPBE": 0.11, "range": "0.31 eV, 194% of their mean size (0.04 eV without RPBE)", "signs": "differ, but only by RPBE's"}, "rates": {"about": "By transition-state theory, at kT/h over the highest in free energy of the top and the two sides, with no tunnelling, diffusion or count of equivalent paths. Where two fragments meet, a constant is per site, and is to be multiplied by both coverages. The adsorbate's atoms vibrate harmonically on a rigid slab, with imaginary modes and those under 50 cm⁻¹ raised to that, which understates the entropy of what is loosely bound. They leave out the layer's own vibrations and the entropy of its arrangements.", "°C": [200, 300, 400], "forward": {"rev-vdW-DF2_zero_point_change_to_the_top_eV": -0.17, "rev-vdW-DF2_prefactor_over_the_top_at_300_°C_per_s": "6.6e+12", "log10_rate_constant_per_s": {"rev-vdW-DF2": [13.0, 13.1, 13.1], "r²SCAN+rVV10": [13.0, 13.1, 13.1], "optB88-vdW": [13.0, 13.0, 13.1], "RPBE": [12.3, 12.5, 12.6], "range": [0.7, 0.6, 0.5], "range_without_RPBE": [0.0, 0.1, 0.0]}}, "backward": {"rev-vdW-DF2_zero_point_change_to_the_top_eV": -0.09, "rev-vdW-DF2_prefactor_over_the_top_at_300_°C_per_s": "2.2e+13", "log10_rate_constant_per_s": {"rev-vdW-DF2": [4.7, 6.4, 7.5], "r²SCAN+rVV10": [3.3, 5.2, 6.4], "optB88-vdW": [4.9, 6.4, 7.5], "RPBE": [4.0, 5.7, 6.9], "range": [1.6, 1.2, 1.1], "range_without_RPBE": [1.6, 1.2, 1.1]}}, "from_the_gas": {"about": "Of an ideal gas that is trapped at every collision, and then either leaves or takes this step, on 15 sites a nm². It assumes a free way to where the path begins, which may be a ready hole in the layer, so the real chance may be orders of magnitude lower.", "collisions_per_site_and_s_at_10_Pa": [12000.0, 11000.0, 10000.0], "log10_chance_per_collision_if_the_way_in_is_free": {"rev-vdW-DF2": [0.0, 0.0, 0.0], "r²SCAN+rVV10": [0.0, 0.0, 0.0], "optB88-vdW": [0.0, 0.0, 0.0], "RPBE": [-7.6, -6.8, -6.3], "range": [7.6, 6.8, 6.3], "range_without_RPBE": [0.0, 0.0, 0.0]}}}, "in_rev-vdW-DF2": {"apart": {"HCOOH*": "O to 1 Rh", "H*": "H to 3 Rh", "HCOO*": "O to 1 Rh (×2)"}, "along_the_path": {"before": {"eV_against_the_top_on_the_structures_mesh": -0.14, "parting_O4–H5_Å": 1.05, "bonded": "O to 1 Rh"}, "top": {"eV_against_the_top_on_the_structures_mesh": 0.0, "parting_O4–H5_Å": 1.36, "bonded": "O to 1 Rh; H to 1 Rh"}, "after": {"eV_against_the_top_on_the_structures_mesh": -0.48, "parting_O4–H5_Å": 2.19, "bonded": "O to 1 Rh (×2); H to 3 Rh"}}, "at_the_top": {"bonds_to_the_slab_Å": {"O1–Rh(s)": [2.15], "H5–Rh(s)": [1.86]}, "own_bonds_Å": {"O1–C2": 1.26, "C2–H3": 1.11, "C2–O4": 1.27}, "bader_charge_e": -0.37, "bader_charges_e": {"O1": -1.11, "C2": 1.57, "H3": 0.05, "O4": -1.09, "H5": 0.21}, "work_function_eV": {"the_layer_alone": 3.77, "with_it": 3.77}, "wavenumbers_cm-1": "925i 92 112 127 214 262 296 493 674 886 965 1287 1330 1559 2875", "to_the_nearest_spectators_Å": ["O1–H(l) 2.35", "O4–H(l) 2.39", "O4–H(l) 2.70"], "structure_Å": "O1 0.00 0.00 2.01; C2 -0.07 -0.97 2.81; H3 0.01 -0.72 3.89; O4 -0.22 -2.20 2.54; H5 -0.29 -2.35 1.19; Rh(s) -0.12 -0.09 -0.13; Rh(s) -1.49 -2.44 -0.24; H(l) -2.02 1.18 2.23; H(l) 1.48 -3.88 2.42; H(l) -1.35 -4.64 2.28"}}, "notes": ["Some of the clean face's values are from a cell of another width.", "In RPBE the reactant lies above the free molecule at this structure, so barriers and rates from that state mean little there."], "doubts": ["The barrier to getting through the layer from the gas has no estimate here, and may be what limits this step.", "Some of these results are doubtful; see the notes after them."], "notes_on_the_results": {"doubts": ["In rev-vdW-DF2 1 of 5 starts of HCOOH* on the clean face didn't stay as they were. The lowest of those became COOH* + H*, 0.43 eV below the given state, which may be short-lived."]}, "run_times": ["a search for a fragment's layers with the learned potential PET-MAD (196 atoms): 5,414 s on 16 vCPUs (AMD EPYC).", "anneals by molecular dynamics, and relaxations with a learned potential, and not DFT (148 atoms): 151 s on one shared H100.", "relaxations with a learned potential, and not DFT (148 atoms): 2 s on one shared H100.", "rev-vdW-DF2 relaxation of a slab in our DFT code, 4 runs (148 atoms): 280 to 813 s each on 16 vCPUs (AMD EPYC).", "rev-vdW-DF2 single point on a slab in our DFT code, with a search for lower electronic states, 4 runs (148 to 153 atoms): 108 to 1,848 s each on 16 vCPUs (AMD EPYC, Intel Xeon).", "a search for a fragment's poses with the learned potential PET-MAD (105 atoms): 525 s on 16 vCPUs (AMD EPYC).", "a search for a step's saddles with the learned potential PET-MAD, 2 runs (105 to 153 atoms): 1,208 to 1,317 s each on 16 vCPUs (AMD EPYC, Intel Xeon).", "a search for a fragment's poses among spectators with the learned potential PET-MAD (153 atoms): 997 s on 16 vCPUs (Intel Xeon).", "rev-vdW-DF2 search for a saddle and its ends in our DFT code, with the learned potential PET-MAD choosing the steps (153 atoms): 2,095 s on 16 vCPUs (Intel Xeon).", "r²SCAN+rVV10 single point on a slab in our DFT code, with a search for lower electronic states, 2 runs (148 to 153 atoms): 562 to 656 s each on 16 vCPUs (AMD EPYC, Intel Xeon).", "optB88-vdW single point on a slab in our DFT code, with a search for lower electronic states, 2 runs (148 to 153 atoms): 185 to 278 s each on 16 vCPUs (AMD EPYC, Intel Xeon).", "RPBE single point on a slab in our DFT code, with a search for lower electronic states, 2 runs (148 to 153 atoms): 149 to 162 s each on 16 vCPUs (AMD EPYC).", "rev-vdW-DF2 force constants of an adsorbate by finite differences in our DFT code (153 atoms): 1,270 s on 16 vCPUs (Intel Xeon)."]}